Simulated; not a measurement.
{"material": "Hf0.5Zr0.5O2 with Ba on 3.12% of the cation sites and Ta on 6.25% of the cation sites, stress-free", "series": ["Hf0.5Zr0.5O2 with 1 X on cation sites and 2 Ta on cation sites, in a cell of 32 formula units, stress-free: the element X changes", "Fluorite oxides with 1 Ba on cation sites and 2 Ta on cation sites, in a cell of 32 formula units, stress-free: the host changes", "Hf0.5Zr0.5O2 with n Ba on cation sites and 2n Ta on cation sites, in a cell of 32 formula units, stress-free: the number n changes"], "method": "Plane-wave PAW DFT in our DFT code, with static nuclei, in a neutral periodic cell of 32 formula units, Zr15Hf14Ta2BaO64. Structures were searched with the learned potential PET-MAD, which also proposed the steps, and relaxed on r²SCAN+rVV10's forces at the k-point (¼, ¼, ¼). Values in r²SCAN, PBEsol and LDA are each relaxed again in that functional, on its own lattice, and HSE06's are single points on the r²SCAN+rVV10 structures. Energies, gaps and charges are taken on four k-points that include Γ, after a search for lower electronic states, which also tries spin in the main method, and in the others if the gap is narrow. A gap is between the last filled and the first empty level there, a defect's included. The smooth cutoff is centred at 570 eV, or 510 eV in HSE06. The cell's edges are free and its angles held. The polar phase's long axis is a, its polar and spacer layers alternate along b, and its polar axis is c. Space groups are those of the pure oxides. The starting state was tested for a plateau by relaxing its atoms further, towards 0.001 eV/Å, and then its cell if they moved, and any fall of over 0.5 meV per formula unit was kept. The reversed states and any minimum on a route weren't tested so. The cations are in one fixed quasi-random arrangement. Coordinations are Hoppe's effective ones, with their weighted bond lengths. The dopants' and vacancies' sites aren't searched again in the reversed state, so it can differ in energy. Uniform reversal is a climbing elastic band on which the rows of anions along c are held in step, as is the ions' net shift along a and b. The atoms are otherwise free. A barrier is its top over the starting state. That top wasn't tested for a second unstable direction, so a lower way may lie beside it. The polarisation is half the charge that a reversal moves along c, by Berry phases. Those phases, and the images' and the reversed state's energies, are at (¼, ¼, ¼). The steepest slope is the field along c at which the band's own path would run downhill throughout. Nothing is relaxed in a field, so it only estimates the intrinsic coercive field. Real films switch by nuclei and moving walls, at lower fields. The free path holds no atoms, and its barrier depends on the cell's size. It was searched with PET-MAD, on which its way between the saddles rests. The other methods have only the saddle that is highest in the main one.", "known_errors": ["The checks against measurements give mean differences, for r²SCAN+rVV10 unless another method is named. Our marks were set beforehand. A value's is in brackets, and changes between compositions or stresses have to be within 50% of their size, with 80% going the right way.", "The polarisation by the tetragonal route, against spontaneous ones inferred from Y-doped HfO2 films: 12% off on 3 values (mark 20%). This met our marks.", "That polarisation, against √3 times the remanent one of (111) HfO2 films with Ce, Y or Zr: 2.1 times as large on 5 values (mark 20%); the changes are 46% off; 2 of 2 go the right way. This missed our marks. A remanent value counts only the part of a film that is polar and switches.", "The steepest slope of a uniform reversal's energy against its polarisation, on the route where it's least, against the coercive fields along c of (111) HfO2 films with Ce, Y or Zr: 7.7 times as large on 5 values (mark 50%). This missed our marks. Films switch by nuclei and moving walls.", "Barriers have no measured values. Other dopants weren't checked, nor the effects of vacancies or strain.", "VASP's r²SCAN+rVV10 differs by 4% on 22 barriers (of 74 meV per formula unit on average).", "In undoped crystals, on 24 barriers (of 106 meV per formula unit on average), the differences from the RPA are 5% for r²SCAN+rVV10, 7% for r²SCAN, 5% for PBEsol, 9% for LDA and 12% for HSE06.", "The free path is searched twice, the second time harder, and the lower sound one is kept. ", "Our DFT code warns that the Berry phases' mesh is coarse, but 2×2×4 k-points changed 15 polarisations by 0.3% at most.", "Another quasi-random arrangement of the dopants changed 48 uniform barriers by 11% on average, and 37 meV per formula unit at most."], "doubts": ["Some of these results are doubtful; see the notes after them."], "starting_state": {"r²SCAN+rVV10": {"a_b_c_A": [5.269, 5.057, 5.082], "volume_per_cation_site_A3": 33.85, "by_element": {"Ta": {"coordination": 6.7, "bond_A": 2.05, "bader_charge_e": 3.04}, "Hf": {"coordination": 6.7, "bond_A": 2.133, "bader_charge_e": 2.73}, "Zr": {"coordination": 6.7, "bond_A": 2.145, "bader_charge_e": 2.69}, "Ba": {"coordination": 7.0, "bond_A": 2.49, "bader_charge_e": 1.54}, "O": {"coordination": 3.3, "bond_A": 2.132, "bader_charge_e": -1.35}}, "mean_anion_shifts_from_fluorite_A": {"tetragonal_along_a": 0.357, "polar_along_c": 0.292, "antipolar_along_c": 0.288}}, "gap_eV": {"r²SCAN+rVV10": 3.85, "HSE06": 4.97}}, "uniform_reversal": {"by the tetragonal structure": {"motion": "The threefold oxygens go back through their fluorite sites, and the same layers end polar.", "barrier_meV_per_formula_unit": {"r²SCAN+rVV10": 53.3, "r²SCAN": 52.5, "PBEsol": 50.5, "LDA": 49.5, "HSE06": 48.5}, "polarisation_uC_per_cm2": {"r²SCAN+rVV10": 54.0, "r²SCAN": 51.6, "PBEsol": 54.4, "LDA": 57.0}, "steepest_slope_as_a_field_there_and_back_MV_per_cm": {"r²SCAN+rVV10": [12.2, 12.4], "r²SCAN": [10.8, 10.2], "PBEsol": [12.5, 12.3], "LDA": [12.7, 13.1]}, "reversed_state's_energy_meV_per_formula_unit": {"r²SCAN+rVV10": -8.3, "r²SCAN": -8.1, "PBEsol": -7.2, "LDA": -7.7}, "r²SCAN+rVV10": {"band": "It began as a straight one by the undistorted tetragonal structure, since a band by way of the relaxed tetragonal minimum was higher.", "anions'_mean_travel_against_the_cations_A": 0.583, "effective_charge_of_an_anion_over_that_travel_e": -1.96, "images": {"charge_switched_uC_per_cm2": [0.0, 7.1, 14.1, 23.2, 35.9, 43.0, 54.1, 66.8, 77.1, 86.0, 93.7, 100.8, 108.0], "energy_meV_per_formula_unit": [0.0, 7.1, 24.0, 44.3, 53.3, 51.6, 49.7, 52.9, 48.8, 34.9, 15.5, -1.1, -8.3], "largest_force_left_eV_per_A": 0.03}}, "top": {"r²SCAN+rVV10": {"a_b_c_A": [5.259, 5.087, 5.085], "volume_per_cation_site_A3": 34.01, "by_element": {"Ta": {"coordination": 5.7, "bond_A": 2.005, "bader_charge_e": 3.02}, "Hf": {"coordination": 6.2, "bond_A": 2.121, "bader_charge_e": 2.73}, "Zr": {"coordination": 6.3, "bond_A": 2.139, "bader_charge_e": 2.69}, "Ba": {"coordination": 7.8, "bond_A": 2.517, "bader_charge_e": 1.54}, "O": {"coordination": 3.1, "bond_A": 2.124, "bader_charge_e": -1.35}}, "mean_anion_shifts_from_fluorite_A": {"tetragonal_along_a": 0.301, "polar_along_c": 0.091, "antipolar_along_c": 0.075}}, "gap_eV": {"r²SCAN+rVV10": 4.27, "HSE06": 5.42}}}, "with the layers changing roles": {"motion": "The spacer layers turn polar as the polar ones turn into spacers. Halfway is the Pbcn structure, or the tetragonal one where the antipolar shift vanishes.", "barrier_meV_per_formula_unit": {"r²SCAN+rVV10": 54.9, "r²SCAN": 51.4, "PBEsol": 52.6, "LDA": 54.3, "HSE06": 48.4}, "polarisation_uC_per_cm2": {"r²SCAN+rVV10": 53.8, "r²SCAN": 51.4, "PBEsol": 54.2, "LDA": 56.8}, "steepest_slope_as_a_field_there_and_back_MV_per_cm": {"r²SCAN+rVV10": [12.5, 12.2], "r²SCAN": [11.3, 10.6], "PBEsol": [12.2, 11.9], "LDA": [12.9, 13.4]}, "reversed_state's_energy_meV_per_formula_unit": {"r²SCAN+rVV10": 0.3, "r²SCAN": -0.2, "PBEsol": 0.4, "LDA": 0.8}, "antipolar_shift_near_halfway_A": {"r²SCAN+rVV10": 0.01, "r²SCAN": 0.01, "PBEsol": 0.01, "LDA": 0.01}, "r²SCAN+rVV10": {"anions'_mean_travel_against_the_cations_A": 0.58, "effective_charge_of_an_anion_over_that_travel_e": -1.96, "images": {"charge_switched_uC_per_cm2": [0.0, 6.1, 12.2, 18.5, 25.3, 35.5, 41.2, 51.2, 63.0, 71.7, 80.4, 87.9, 94.2, 99.8, 103.2, 105.5, 106.9, 107.9, 107.4, 107.3, 108.7, 107.8, 106.7, 107.8, 107.7, 107.6], "energy_meV_per_formula_unit": [0.0, 5.6, 19.3, 35.6, 48.8, 54.4, 53.0, 50.0, 52.4, 55.0, 50.6, 38.2, 22.3, 9.1, 3.3, 1.0, 0.4, 0.3, 0.5, 0.3, 0.4, 0.3, 0.5, 0.3, 0.4, 0.3], "largest_force_left_eV_per_A": 0.06}}, "top": {"r²SCAN+rVV10": {"a_b_c_A": [5.274, 5.093, 5.084], "volume_per_cation_site_A3": 34.14, "by_element": {"Ta": {"coordination": 5.1, "bond_A": 1.975, "bader_charge_e": 3.01}, "Hf": {"coordination": 6.2, "bond_A": 2.12, "bader_charge_e": 2.73}, "Zr": {"coordination": 6.3, "bond_A": 2.136, "bader_charge_e": 2.69}, "Ba": {"coordination": 7.8, "bond_A": 2.524, "bader_charge_e": 1.54}, "O": {"coordination": 3.0, "bond_A": 2.119, "bader_charge_e": -1.35}}, "mean_anion_shifts_from_fluorite_A": {"tetragonal_along_a": 0.31, "polar_along_c": -0.088, "antipolar_along_c": 0.084}}, "gap_eV": {"r²SCAN+rVV10": 4.3, "HSE06": 5.44}}}, "across the cation planes": {"motion": "The threefold oxygens go on through a plane of cations, by the Pbcm structure. That moves charge the opposite way to the other two routes.", "barrier_meV_per_formula_unit": {"r²SCAN+rVV10": 130.5, "r²SCAN": 140.9, "PBEsol": 130.7, "LDA": 128.7, "HSE06": 158.0}, "polarisation_uC_per_cm2": {"r²SCAN+rVV10": 66.5, "r²SCAN": 68.2, "PBEsol": 66.5, "LDA": 65.9}, "steepest_slope_as_a_field_there_and_back_MV_per_cm": {"r²SCAN+rVV10": [15.5, 16.0], "r²SCAN": [16.1, 17.2], "PBEsol": [16.2, 16.6], "LDA": [16.9, 17.0]}, "reversed_state's_energy_meV_per_formula_unit": {"r²SCAN+rVV10": -1.3, "r²SCAN": -1.7, "PBEsol": -1.2, "LDA": -0.8}, "r²SCAN+rVV10": {"anions'_mean_travel_against_the_cations_A": 0.691, "effective_charge_of_an_anion_over_that_travel_e": -2.03, "images": {"charge_switched_uC_per_cm2": [0.0, 8.3, 20.0, 34.0, 49.6, 67.7, 87.1, 104.0, 116.4, 126.0, 133.0], "energy_meV_per_formula_unit": [0.0, 9.0, 41.3, 85.1, 118.3, 130.7, 114.0, 75.0, 34.8, 6.8, -1.3], "largest_force_left_eV_per_A": 0.04}}, "top": {"r²SCAN+rVV10": {"a_b_c_A": [5.291, 4.974, 5.051], "volume_per_cation_site_A3": 33.23, "by_element": {"Ta": {"coordination": 5.8, "bond_A": 1.999, "bader_charge_e": 3.01}, "Hf": {"coordination": 6.2, "bond_A": 2.116, "bader_charge_e": 2.71}, "Zr": {"coordination": 6.4, "bond_A": 2.141, "bader_charge_e": 2.67}, "Ba": {"coordination": 7.1, "bond_A": 2.534, "bader_charge_e": 1.53}, "O": {"coordination": 3.0, "bond_A": 2.108, "bader_charge_e": -1.34}}, "mean_anion_shifts_from_fluorite_A": {"tetragonal_along_a": 0.367, "polar_along_c": 0.642, "antipolar_along_c": 0.639}}, "gap_eV": {"r²SCAN+rVV10": 3.93, "HSE06": 4.99}}}}, "easiest_uniform_route": {"r²SCAN+rVV10": "by the tetragonal structure or with the layers changing roles (within 2 meV)", "LDA": "by the tetragonal structure", "HSE06": "with the layers changing roles or by the tetragonal structure (within 2 meV)"}, "lowest_free_path_found": {"search": "PET-MAD relaxed 14 paths, towards 3 reversed states. The one that was kept, by its r²SCAN+rVV10 top, began as the route by the tetragonal structure, taken as a moving front. It has 1 high summit in PET-MAD, of which r²SCAN+rVV10 refined 1.", "barrier_meV_per_formula_unit": {"r²SCAN+rVV10": 35.3, "HSE06": 32.8}, "r²SCAN+rVV10": {"barrier_eV_per_cell": 1.13, "barrier_over_the_lowest_uniform_one": 0.66, "rows_of_oxygen_at_the_top": {"under a fifth of the way": 0, "on their way": 8, "over four fifths of the way": 0}}, "top": {"r²SCAN+rVV10": {"a_b_c_A": [5.214, 5.098, 5.095], "volume_per_cation_site_A3": 33.86, "by_element": {"Ta": {"coordination": 5.5, "bond_A": 1.981, "bader_charge_e": 3.01}, "Hf": {"coordination": 6.6, "bond_A": 2.135, "bader_charge_e": 2.73}, "Zr": {"coordination": 6.7, "bond_A": 2.156, "bader_charge_e": 2.7}, "Ba": {"coordination": 7.9, "bond_A": 2.527, "bader_charge_e": 1.53}, "O": {"coordination": 3.2, "bond_A": 2.135, "bader_charge_e": -1.35}}, "mean_anion_shifts_from_fluorite_A": {"tetragonal_along_a": 0.271, "polar_along_c": -0.008, "antipolar_along_c": 0.006}}, "gap_eV": {"r²SCAN+rVV10": 4.16, "HSE06": 5.3}}}, "changes": {"from": "Hf0.5Zr0.5O2, stress-free", "the barrier to uniform reversal by the tetragonal structure, in meV per formula unit": {"r²SCAN+rVV10": -8.9, "r²SCAN": -8.6, "PBEsol": -8.7, "LDA": -7.4, "HSE06": -10.9, "methods_agree_on_the_sign": "yes"}, "the barrier to uniform reversal with the layers changing roles, in meV per formula unit": "Not compared, as the two cases' bands pass by different structures halfway.", "the barrier to uniform reversal across the cation planes, in meV per formula unit": {"r²SCAN+rVV10": -17.7, "r²SCAN": -20.9, "PBEsol": -21.7, "LDA": -19.6, "HSE06": -23.5, "methods_agree_on_the_sign": "yes"}, "the barrier on the lowest free path found, in meV per formula unit": {"r²SCAN+rVV10": -21.5, "methods_agree_on_the_sign": "yes among these, but there is no value in r²SCAN, PBEsol and LDA", "note": "The two paths lead to different reversed states, by different routes, which the methods can rank differently."}, "the polarisation that reverses by the tetragonal structure, in μC/cm²": {"r²SCAN+rVV10": 0.2, "r²SCAN": -0.4, "PBEsol": -0.1, "LDA": 0.3, "methods_agree_on_the_sign": "too close to tell"}, "the polarisation that reverses across the cation planes, in μC/cm²": {"r²SCAN+rVV10": -0.8, "r²SCAN": -0.3, "PBEsol": -0.5, "LDA": -0.8, "methods_agree_on_the_sign": "too close to tell"}}, "r²SCAN+rVV10_structure_at_the_top_by_the_tetragonal_structure": {"cell_A": [[10.519, 0.0, 0.0], [0.0, 10.174, 0.0], [0.0, 0.0, 10.171]], "fractional_positions": {"Ta": "0.0091 0.0043 0.0138; 0.5102 0.5117 0.5057", "Hf": "0.0021 0.0002 0.5137; 0.9864 0.2485 0.7633; 0.0018 0.5018 0.5161; 0.9896 0.7448 0.2592; 0.2474 0.2400 0.5164; 0.2460 0.7514 0.5139; 0.4977 0.2427 0.2578; 0.4861 0.2526 0.7584; 0.5080 0.4945 0.0184; 0.4930 0.7542 0.2621; 0.7395 0.0084 0.7594; 0.7540 0.2503 0.0113; 0.7513 0.2497 0.5096; 0.7490 0.7453 0.0153", "Zr": "0.9943 0.2504 0.2705; 0.0047 0.5021 0.0126; 0.9959 0.7458 0.7628; 0.2485 0.0016 0.2674; 0.2485 0.9994 0.7629; 0.2530 0.2499 0.0146; 0.2456 0.4975 0.7660; 0.2542 0.7471 0.0126; 0.5096 0.0039 0.0088; 0.5072 0.0043 0.5123; 0.4918 0.7424 0.7636; 0.7482 0.9975 0.2641; 0.7495 0.4991 0.2634; 0.7419 0.5044 0.7643; 0.7573 0.7520 0.5134", "Ba": "0.2499 0.5007 0.2686", "O": "0.1553 0.1255 0.1358; 0.1005 0.1191 0.3887; 0.1417 0.1309 0.6451; 0.0915 0.1284 0.8941; 0.0856 0.3685 0.1422; 0.1302 0.3632 0.4262; 0.0757 0.3965 0.6726; 0.1582 0.3848 0.9095; 0.1243 0.6526 0.1285; 0.0915 0.6404 0.4033; 0.1517 0.6312 0.6413; 0.0993 0.6263 0.8842; 0.0787 0.8987 0.1545; 0.1544 0.8823 0.4022; 0.0929 0.8833 0.6511; 0.1608 0.8918 0.9088; 0.4058 0.1030 0.1467; 0.3511 0.1391 0.3829; 0.3943 0.1095 0.6396; 0.3487 0.1279 0.8870; 0.3735 0.3490 0.1317; 0.4186 0.3760 0.4157; 0.3246 0.3452 0.6617; 0.4072 0.3832 0.8879; 0.4091 0.6308 0.1242; 0.3774 0.6441 0.4119; 0.4072 0.5946 0.6459; 0.3461 0.6330 0.8791; 0.3332 0.8550 0.1616; 0.4035 0.8882 0.3943; 0.3400 0.8534 0.6564; 0.4103 0.8731 0.9003; 0.6528 0.1323 0.1412; 0.6049 0.1325 0.3910; 0.6439 0.1390 0.6404; 0.5988 0.1345 0.8865; 0.6031 0.3840 0.1559; 0.6560 0.3922 0.4117; 0.5776 0.3936 0.6491; 0.6558 0.3834 0.9019; 0.6490 0.6309 0.1429; 0.6057 0.6278 0.3880; 0.6468 0.6328 0.6365; 0.5999 0.6294 0.8920; 0.5915 0.8852 0.1508; 0.6535 0.8809 0.4007; 0.5909 0.8882 0.6548; 0.6661 0.8869 0.9033; 0.9063 0.1067 0.1370; 0.8509 0.1255 0.3880; 0.8933 0.1196 0.6386; 0.8481 0.1182 0.8911; 0.8418 0.3529 0.1563; 0.8957 0.3756 0.3991; 0.8320 0.3632 0.6542; 0.9019 0.3669 0.9026; 0.8917 0.6080 0.1425; 0.8513 0.6276 0.3886; 0.8957 0.6209 0.6407; 0.8491 0.6263 0.8883; 0.8356 0.8529 0.1580; 0.9029 0.8746 0.3988; 0.8423 0.8693 0.6557; 0.9211 0.8710 0.9141"}}, "notes_on_the_results": {"doubts": ["In r²SCAN the band by the tetragonal structure turns sharply at its highest image, which thus wasn't climbing when the band ended. So that barrier is only that image's height, and may be no saddle's.", "r²SCAN+rVV10 found no saddle near the free path's top, which was only relaxed across PET-MAD's path, and wasn't relaxed in other functionals.", "The free path's top lies at 1.40 eV a cell in PET-MAD and 1.13 in r²SCAN+rVV10, where an atom has moved 0.67 Å from the path. So the search is a poor guide here, and it wasn't tested that this saddle still joins the two states."]}, "run_times": ["tighter r²SCAN+rVV10 relaxations of the phases in our DFT code, 15 runs (96 atoms): 58 to 123 s each on 8 vCPUs (AMD EPYC 9755, Intel Xeon 6975P-C).", "one route's r²SCAN+rVV10 relaxations and elastic bands in our DFT code, with starts and steps from PET-MAD, 4 runs (96 atoms): 712 to 3,647 s each on 8 vCPUs (AMD EPYC 9755, Intel Xeon 6975P-C).", "a search for paths with PET-MAD, and its r²SCAN+rVV10 saddles in our DFT code, 2 runs (96 atoms): 1,308 to 2,062 s each on 16 vCPUs (AMD EPYC 9755, Intel Xeon 6975P-C).", "r²SCAN+rVV10 single points in our DFT code, with a search for lower electronic states and Bader charges (96 atoms): 2,000 s on 8 vCPUs (AMD EPYC 9755).", "the phases, bands and saddle relaxed again in r²SCAN, in our DFT code, with steps from PET-MAD (96 atoms): 2,864 s on 8 vCPUs (AMD EPYC 9755).", "tighter r²SCAN relaxations of the phases in our DFT code (96 atoms): 359 s on 8 vCPUs (AMD EPYC 9755).", "r²SCAN single points in our DFT code, with a search for lower electronic states (96 atoms): 761 s on 8 vCPUs (AMD EPYC 9755).", "the phases, bands and saddle relaxed again in PBEsol, in our DFT code, with steps from PET-MAD (96 atoms): 1,917 s on 8 vCPUs (AMD EPYC 9755).", "tighter PBEsol relaxations of the phases in our DFT code (96 atoms): 298 s on 8 vCPUs (AMD EPYC 9755).", "PBEsol single points in our DFT code, with a search for lower electronic states (96 atoms): 181 s on 8 vCPUs (AMD EPYC 9755).", "the phases, bands and saddle relaxed again in LDA, in our DFT code, with steps from PET-MAD (96 atoms): 2,299 s on 8 vCPUs (AMD EPYC 9755).", "tighter LDA relaxations of the phases in our DFT code (96 atoms): 193 s on 8 vCPUs (AMD EPYC 9755).", "LDA single points in our DFT code, with a search for lower electronic states (96 atoms): 153 s on 8 vCPUs (AMD EPYC 9755).", "HSE06 single points in our DFT code, with a search for lower electronic states (96 atoms): 80 s on one H100.", "r²SCAN+rVV10 single points in our DFT code, with a search for lower electronic states and Berry phases (96 atoms): 2,851 s on 8 vCPUs (AMD EPYC 9755).", "r²SCAN single points in our DFT code, with a search for lower electronic states and Berry phases (96 atoms): 3,817 s on 8 vCPUs (AMD EPYC 9755).", "PBEsol single points in our DFT code, with a search for lower electronic states and Berry phases (96 atoms): 838 s on 8 vCPUs (AMD EPYC 9755).", "LDA single points in our DFT code, with a search for lower electronic states and Berry phases (96 atoms): 837 s on 8 vCPUs (AMD EPYC 9755).", "r²SCAN+rVV10 single points in our DFT code, with a search for lower electronic states, 2 runs (96 atoms): 292 to 317 s each on 8 vCPUs (AMD EPYC 9755)."]}